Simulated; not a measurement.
{"formula": "Ba4Pd2In3", "space_group": "C2/m", "property": "plasma frequency and Fermi velocity", "method": {"name": "r²SCAN", "program": "The DFT code and BoltzTraP2 26.3.1", "known_error": "In our tests on 28 metals, its plasma frequencies missed the measured ones by 13% in the median and were mostly too high, most of all in the magnets Fe and FeSn, at 1.7 and 2.6 times the measured."}, "notes": ["BoltzTraP2 interpolated the bands from 3972 irreducible k-points. The sums over the Fermi surface are at 300 K, without spin–orbit coupling. The plasma frequency is Drude's, unscreened. All electrons are taken to have one mean free path λ, which isn't calculated. Correlations that make electrons heavier are left out.", "These are the figures of the magnetic order that is given, and can change much with that order."], "structure": {"cell": {"a": 18.156, "b": 4.394, "c": 8.319, "beta": 111.61}, "sites": [["Ba", "4i", 0.2267, 0, 0.1829], ["Ba", "4i", 0.4249, 0, 0.6171], ["Pd", "4i", 0.4111, 0, 0.0493], ["In", "2a", 0, 0, 0], ["In", "4i", 0.0973, 0, 0.7499]], "relaxed_in": "r²SCAN", "starting_structure": "a calculated one from the Alexandria database"}, "values": {"plasma_frequency_eV": 2.12, "rms_fermi_velocity_1e5_m_per_s": 3.15, "resistivity_times_mean_free_path_1e-16_ohm_m2": 39.5, "lowest_plasma_frequency_eV": 1.66, "highest_plasma_frequency_eV": 2.8, "resistivity_times_mean_free_path_along_best_axis_1e-16_ohm_m2": 27.2, "resistivity_times_mean_free_path_along_worst_axis_1e-16_ohm_m2": 54.0}, "ground_state": {"method": "r²SCAN", "program": "dft", "energy_above_hull_meV_per_atom": 65, "magnetic_order": "antiferromagnetic"}, "notes_on_the_results": {"notes": ["The plasma frequency is 2.80 eV along b, 1.69 at 5° from a and 1.66 at 5° from the normal to the ab plane, with a root mean square of 2.12. On their own k-mesh, these sums have 0.59 states per eV and atom at the Fermi level.", "The resistivity times λ is 27.2 × 10⁻¹⁶ Ω m² along b, 48.6 at 14° from a and 54.0 at 14° from the normal to the ab plane, with a harmonic mean of 39.5.", "The remaining notes are on the crystal's structure and ground state.", "Each spin is spread over several atoms or lies between them. The spin density's absolute value adds up to 0.85 μB per formula unit, and the moments within atomic spheres, without their signs, to 0.10. The state that counts as parallel spins has a net moment of 0.45 μB per formula unit, though part of that state's own spin density is opposed, so that its absolute value adds up to 0.75. DFT often gives a metal weak moments that the real one lacks, so this one's may not be real."]}, "run_times": {"this_property": ["r²SCAN single point with band energies, 18 runs (18 atoms, 144 k-points, spin-polarised): from 1.8 min (bands at 76 k-points) to 12 min (bands at 320 k-points) on 16 vCPUs (Intel Xeon), summing to 1.8 h.", "BoltzTraP2, band interpolation and Boltzmann transport, 4 runs (18 atoms, 18 bands): from 4 s (487 irreducible k-points) to 9 s (1,353 irreducible k-points) on 16 vCPUs (AMD EPYC), summing to 23 s.", "BoltzTraP2, band interpolation and Boltzmann transport (18 atoms, 18 bands, 3,972 irreducible k-points): 42 s on 32 vCPUs (AMD EPYC).", "Together these used 30 vCPU-hours."]}}